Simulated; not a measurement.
{"formula": "CaSnSiO5", "space_group": "C2/c", "property": "the elastic constants, and the bulk, shear and Young's moduli", "method": {"name": "small strains, starting from the crystal as relaxed in revPBE+D3", "program": "our DFT code", "run_in": "revPBE+D3", "as_run": ["Our DFT code strained the relaxed crystal, in revPBE+D3."], "in_general": "The cell is strained slightly along each independent direction, its atoms are relaxed, and the elastic constants are read from the stresses, in the ground state's own method and magnetic order. The moduli are Hill's means for a dense polycrystal at 0 K. They say how a perfect crystal gives at first, and nothing of when it yields or breaks. Our DFT code, VASP or ABINIT gives the forces and stresses, and our own scripts fit the constants to them. Outside our DFT code they also relax the atoms, and they correct VASP's stress for its cutoff."}, "notes": ["Our DFT code strained the relaxed crystal, in revPBE+D3."], "caution": "Some of these results are doubtful; see the notes after them.", "structure": {"cell": {"a": 6.696, "b": 8.959, "c": 7.172, "beta": 113.23}, "sites": [["Ca", "4e", 0, 0.3396, 0.25], ["Sn", "4a", 0, 0, 0], ["Si", "4e", 0, 0.6822, 0.25], ["O", "4e", 0, 0.0909, 0.25], ["O", "8f", 0.1142, 0.2125, 0.6302], ["O", "8f", 0.1727, 0.4322, 0.9173]], "relaxed_in": "revPBE+D3", "starting_structure": "a measured one from the Crystallography Open Database"}, "values": {"bulk_modulus_in_GPa": null, "shear_modulus_in_GPa": null, "Young's_modulus_in_GPa": null}, "notes_on_the_results": {"notes": ["Stiffness: a strain of about 1% moves atoms by up to 0.17 Å, too far for the stresses to be taken as linear in it, so there are no reliable elastic constants. The crystal is very soft along that motion, or unstable. Atoms of the site Ca move furthest, one of them roughly along c, under the strain ε₅ = −1.5%, ε₆ = +1.5% (x along a and y in the plane of a and b).", "A linear fit to the stresses all the same gives, in GPa, C₁₁ = 179, C₁₂ = 70.6, C₁₃ = 57.8, C₂₂ = 293, C₂₃ = 82.7, C₃₃ = 194, C₄₄ = 33.1, C₅₅ = 77.3, C₆₆ = 20.3, C₁₅ = 36.6, C₂₅ = 4.1, C₃₅ = −14.6, C₄₆ = 35.8 (atoms relaxed under strains of about 1%, x along a and y in the plane of a and b). By those the crystal would be mechanically unstable. These numbers may be far off, and don't count as results."]}, "run_times": {"this_calculation": ["Our DFT code, revPBE+D3 relaxation in a fixed cell for the elastic constants, 8 runs (16 atoms, 100 k-points): from 6 s (5 steps) to 21 s (7 steps) on 16 vCPUs, summing to 98 s."]}}